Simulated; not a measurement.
{"formula": "KLiSiP2", "space_group": "C2/m", "property": "orbital make-up of the electronic states", "method": {"name": "r²SCAN, with Löwdin's projections of the states", "program": "our DFT code", "known_error": "In our tests on 61 crystals, our DFT code and VASP agreed within 0.05 eV on a centre and 1 point on a share nine times in ten, but another choice of orbitals often changes a share by 10 to 60% of itself, and typically moves a centre by 0.1 eV, or by 0.3 for an early metal's d and 0.7 for a metal's p."}, "notes": ["Our DFT code projects the states on free atoms' orbitals, made orthogonal by Löwdin's method, and our own script averages over energy, so counts and shares are approximate.", "A shell's centre is the mean energy of the middle 80% of its filled states, over all its element's atoms, and its marks are the means around their 10% and 90% points. Its count includes its share of the bonds, so a formally empty shell has one too.", "Energies are from the valence-band top, and states are counted down to −17 eV. A shell may have gaps between its marks, so its centre is a mean and needn't be a level. Weight in a distant band can pull a mark far out, and the centre too.", "The shares of the highest filled and the lowest empty state are means over any states that are degenerate with them. Those within 0.3 eV can differ, since a flatter band nearby can outweigh that state."], "caution": "Some of these results are doubtful; see the notes after them.", "structure": {"cell": {"a": 12.873, "b": 3.761, "c": 9.256, "beta": 99.44}, "sites": [["K", "4i", 0.1476, 0, 0.1562], ["Li", "4i", 0.1925, 0, 0.5697], ["Si", "4i", 0.4435, 0, 0.3441], ["P", "4i", 0.1127, 0, 0.7961], ["P", "4i", 0.385, 0, 0.5635]], "relaxed_in": "r²SCAN", "starting_structure": "a calculated one from the Alexandria database"}, "values": {"filled_shells": {"K 3p": {"electrons_per_atom": 6.0, "centre_eV": -15.03, "lower_mark_eV": -15.2, "upper_mark_eV": -15.0}, "Si 3p": {"electrons_per_atom": 2.4, "centre_eV": null, "lower_mark_eV": null, "upper_mark_eV": -2.8}, "P 3p": {"electrons_per_atom": 4.2, "centre_eV": -2.8, "lower_mark_eV": -6.1, "upper_mark_eV": -1.1}}, "shares_within_0.3_eV_of_the_valence_band_top_percent": {"P 3p": 95, "the rest": 5}, "shares_within_0.3_eV_of_the_conduction_band_bottom_percent": {"Si 3p": 27, "P 3p": 17, "the rest": 56}, "shares_of_the_highest_filled_state_percent": {"P 3p": 96, "the rest": 4}, "shares_of_the_lowest_empty_state_percent": {"Si 3p": 21, "P 3p": 12, "the rest": 67}}, "ground_state": {"method": "r²SCAN", "program": "our DFT code", "energy_above_hull_meV_per_atom": 51, "magnetic_order": "none"}, "notes_on_the_results": {"notes": ["Part of Si 3p lies far down, among the s bands, which pull its lower mark down to −11.1 eV, and can pull its centre too, which comes out at −5.83 eV, so neither is given as a value.", "The highest energy at which K 3p holds most of the states is −14.92 eV, and the next band begins 1.35 eV above that.", "The rest of the states lies in shells that aren't named, such as most elements' outer s, or in no orbital, as between the atoms. At the conduction-band bottom it is so large that the named shells are a poor description. Most metals' empty p shells aren't projected on, so their neighbours' counts and shares take in part of that weight.", "The remaining notes are on the crystal's structure and ground state.", "At its size, the gap in r²SCAN is typically 20 to 40% too narrow, by our tests, and can be under half the real one."]}, "run_times": {"this_property": ["Our DFT code, r²SCAN single point with density of states (10 atoms, 256 k-points, 1,350-point k-mesh for the density of states): 36 s on 16 vCPUs (Intel Xeon)."]}}